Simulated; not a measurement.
{"formula": "K2Se", "space_group": "Fm-3m", "property": "relaxed structure and ground state", "method": {"name": "RPBE", "program": "dft", "in_general": "The crystal is relaxed with density functional theory in a plane-wave PAW code, using RPBE, a GGA functional, with spin. DFT starts from a learned potential's guess (PET-MAD or PET-OMat) where that lies near the starting structure, and from the starting structure too where the guess goes far. A few collinear magnetic orders are tried wherever a moment survives, and the relaxation keeps the starting symmetry unless such an order lowers it. All this is at 0 K, for perfectly ordered crystals, without zero-point energy, spin–orbit coupling, a Hubbard U or long-range dispersion forces."}, "structure": {"cell": {"a": 7.916}, "sites": [["K", "8c", 0.25, 0.25, 0.25], ["Se", "4a", 0, 0, 0]], "relaxed_in": "RPBE", "starting_structure": "a measured one from the Crystallography Open Database", "before_relaxation": {"space_group": "Fm-3m", "cell": {"a": 7.676}, "sites": [["K", "8c", 0.25, 0.25, 0.25], ["Se", "4a", 0, 0, 0]]}}, "values": {"volume_Å3_per_atom": 41.34, "density_g_per_cm3": 2.1, "formation_energy_eV_per_atom": -1.07, "band_gap_eV": 2.18, "least_direct_gap_eV": 2.25, "magnetic_order": "none"}, "measured": ["Measured at an unlisted temperature: a = 7.676 Å (Zintl et al., Zeitschrift für Elektrochemie und angewandte physikalische Chemie 40, 588, 1934; COD 1011376). Cells that old were often given in kX units, and so may be 0.2% too short. The relaxed volume is 9.7% larger."], "notes_on_the_results": {"notes": ["Relaxed K₂Se: space group Fm-3m, 3 atoms in the primitive cell, 41.34 Å³ per atom, 2.10 g/cm³", "Neighbours: K has 4 Se at 3.43 Å [KSe₄ tetrahedron]. Se has 8 K at 3.43 Å [SeK₈ cube]. The shortest K–K distance is 3.96 Å.", "Formation energy: −1.070 eV per atom, from bcc K (space group Im-3m) and trigonal Se (space group P3_121).", "Magnetism: no moments survive from a start with parallel spins.", "Band gap (RPBE): 2.18 eV, indirect, from a point near k = (0.72, 0.72, 0) to Γ. The least direct gap is 2.25 eV, at Γ. Here k is in the reciprocal axes of the conventional cell."]}, "run_times": {"this_calculation": ["RPBE single point (3 atoms, 5×5×5 k-mesh, spin-polarised): 2 s on 4 vCPUs (Intel Xeon).", "RPBE relaxation, 2 runs (3 atoms): 4 s (7×7×7 k-mesh, 2 steps) and 6 s (5×5×5 k-mesh, 6 steps) on 4 vCPUs (Intel Xeon).", "RPBE single point with band energies, 2 runs (3 atoms, 4×4×4 k-mesh): 2 s (bands at 11 k-points) and 3 s (bands at 33 k-points) on 4 vCPUs (Intel Xeon).", "Together these used 68 vCPU-seconds."]}}